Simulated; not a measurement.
{"molecule": "Mo(OH)", "what": "The cross section and rate for the ionisation of hydroxomolybdenum by electrons, with its polarisability, in the gas", "formula": "HMoO", "ligands": {"OH": "hydroxo"}, "about": "Each species is calculated as one molecule in vacuum, in its lowest form found. Molecules are chosen to fill series, and some have never been made.", "series": ["The ions of M(OH), in the gas", "The ions of MoX, in the gas", "The ions of MoOₙ(OH), in the gas", "The ions of Mo(NtBu)ₙ(OH), in the gas", "The ions of MoCpₙ(OH), in the gas", "The ions of MoFₙ(OH), in the gas", "The ions of MoClₙ(OH), in the gas", "The ions of Mo(OH)ₙ, in the gas"], "method": {"structure": "The lowest form found of the neutral, a sextet, from starts that the learned potential OrbMol-v2 proposed. It was relaxed in ωB97X-D3(BJ), in PySCF.", "cross_section": "The binary-encounter-Bethe (BEB) model of Kim and Rudd (Phys. Rev. A 50, 3954), a formula with no fitted constant, on the binding and kinetic energies of Hartree–Fock orbitals from PySCF 2.15.1. Those are in def2-TZVP. The level with the largest share (97%) of the orbital that ωB97X-D3(BJ)'s ion lacks is moved to ωB97M-V's vertical ionisation energy, as is any that lies above that, and the others keep Hartree–Fock's energies, which are often too deep. The rates depend strongly on those levels, so they're rougher than the peak. It's the total over all the ions that a collision gives, but leaves out excitation followed by autoionisation. Orbitals of like energies are listed together. Atoms beyond Ne have that basis uncontracted, and SBKJC core potentials, after Huo and Kim (Chem. Phys. Lett. 319, 576). Ionisation from those cores is left out.", "on_G₀W₀'s_levels": "The same sum, on ωB97X-D3(BJ)'s orbitals in that basis, with their binding energies from PySCF's G₀W₀ (density-fitted, by analytic continuation), and with no level moved. Each estimates a band of the photoelectron spectrum, without spin–orbit coupling, though beyond about 20 eV a real band often breaks up into satellites. Levels that DFT puts deeper than 40 eV only keep DFT's energies, and are marked so. A level's make-up is Löwdin's, in the free atoms' orbitals. Each spin has levels of its own, which only roughly stand for the ion's multiplets.", "dipole_and_polarisability": "ωB97M-V without its VV10 term, in PySCF, with all electrons in x2c-TZVPPall and diffuse functions. The polarisability is the electronic part alone, from the dipole in small static fields."}, "checks_against_measurements": ["On 1 measured peak cross section of a transition metal's compound, BEB on Hartree–Fock's levels is off by 0.30 Å² (2.0%), but that is too few to judge. BEB on G₀W₀'s levels is off by 9.7%.", "The rates, and the cross sections away from the peak, aren't checked.", "On 23 measured first photoelectron bands of transition metals' compounds (mostly closed shells), G₀W₀ is off by a mean of 0.25 eV (2.6%) and at most 0.7 eV, which passes the limit of 5% that was set beforehand. Their deeper levels aren't checked.", "On 16 measured polarisabilities (of hydrides, halides, three metallocenes and OsO4), ωB97M-V is off by a mean of 0.31 Å³ (3.6%), which passes the limit of 6% that was set beforehand, as do its trends. It had no case like this one, so this counts as unchecked."], "vertical_ionisation_energy_eV": {"ωB97M-V": 7.48, "PBE0-D3(BJ)": 7.66, "r²SCAN-D4": 7.85, "B2GP-PLYP-D3(BJ)": 7.53, "CCSD(T)": 7.65}, "Hartree–Fock_orbitals_[binding_eV,kinetic_eV,electrons]": [[7.5, 17.1, 1, "moved to the ionisation energy"], [9.5, 58.5, 1], [10.1, 57.0, 1], [10.6, 52.3, 2], [12.3, 56.3, 1], [13.0, 57.8, 2], [13.5, 53.0, 1], [16.8, 52.5, 2], [33.8, 74.0, 2], [45.2, 51.2, 2], [46.5, 50.0, 1], [53.0, 49.4, 3], [77.7, 33.1, 1], [83.4, 32.3, 1], [557.8, 794.5, 2]], "BEB_cross_section_Å²": {"8 eV": 0.098, "10 eV": 0.508, "12 eV": 1.14, "15 eV": 2.24, "20 eV": 3.86, "30 eV": 5.79, "50 eV": 7.15, "70 eV": 7.44, "100 eV": 7.24, "200 eV": 5.85, "500 eV": 3.52, "1000 eV": 2.15}, "its_peak": {"eV": 72, "Å²": 7.44}, "BEB_rate_coefficient_for_Maxwellian_electrons_m³_per_s": {"kT = 2 eV": {"value": 6.3e-16, "with_the_methods'_highest_and_lowest_ionisation_energies": [5.2e-16, 6.3e-16]}, "kT = 3 eV": {"value": 3.4e-15, "with_the_methods'_highest_and_lowest_ionisation_energies": [3e-15, 3.4e-15]}, "kT = 5 eV": {"value": 1.6e-14, "with_the_methods'_highest_and_lowest_ionisation_energies": [1.5e-14, 1.6e-14]}, "kT = 10 eV": {"value": 6.4e-14, "with_the_methods'_highest_and_lowest_ionisation_energies": [6.2e-14, 6.4e-14]}}, "on_G₀W₀'s_levels": {"G₀W₀_levels_[binding_eV,kinetic_eV,electrons,make-up]": [[7.6, 21.9, 1, "65% Mo 5s, 26% Mo 4d"], [7.7, 56.6, 1, "70% Mo 4d, 24% O 2p"], [8.3, 54.6, 1, "84% Mo 4d"], [8.7, 51.4, 2, "99% Mo 4d"], [10.9, 56.4, 1, "90% O 2p"], [11.4, 59.7, 1, "87% O 2p"], [11.8, 56.4, 2, "75% O 2p, 23% Mo 4d"], [15.6, 54.7, 2, "70% O 2p"], [29.2, 74.7, 2, "74% O 2s"], [42.3, 50.5, 3, "99% Mo 4p", "DFT's"], [45.7, 49.8, 3, "99% Mo 4p", "DFT's"], [69.7, 33.2, 1, "99% Mo 4s", "DFT's"], [72.5, 32.9, 1, "99% Mo 4s", "DFT's"], [521.9, 793.9, 2, "100% O 1s", "DFT's"]], "BEB_cross_section_Å²": {"8 eV": 0.0754, "10 eV": 0.86, "12 eV": 1.79, "15 eV": 3.24, "20 eV": 5.14, "30 eV": 7.28, "50 eV": 8.77, "70 eV": 9.03, "100 eV": 8.72, "200 eV": 6.95, "500 eV": 4.12, "1000 eV": 2.51}, "its_peak": {"eV": 68, "Å²": 9.04}, "BEB_rate_coefficient_for_Maxwellian_electrons_m³_per_s": {"kT = 2 eV": 9.3e-16, "kT = 3 eV": 5e-15, "kT = 5 eV": 2.2e-14, "kT = 10 eV": 8.4e-14}, "agreement": "Its first level, at 7.65 eV, is 2% above ωB97M-V's vertical ionisation energy. Its peak is 21% above that on Hartree–Fock's levels, and its rate at kT = 3 eV is 45% above theirs."}, "in_ωB97M-V": {"dipole_moment_D": 2.23, "mean_polarisability_Å³": 10.0}, "atoms_in_ωB97X-D3(BJ)_Å": "Mo 0.000 0.000 0.000; O 0.708 -0.328 1.758; H 1.334 -1.039 1.924", "run_times": ["ωB97X-D3(BJ) relaxations of a neutral species, with its vibrations, and its single points in four functionals and with spin–orbit coupling, and its ions at that structure, its Hartree–Fock orbitals and its dipole in small fields, in PySCF (3 atoms): 394 s on 4 vCPUs (AMD EPYC).", "ωB97X-D3(BJ) single points of a neutral and its cation, with the neutral's Hartree–Fock orbitals and G0W0 levels, in PySCF (3 atoms): 26 s on 4 vCPUs (Intel Xeon)."]}